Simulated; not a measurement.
{"step": "cyclo[CH(O)CH2CHCHCHCH]* → cyclo[CCH2CH(O)CHCHCH]* + H*", "face": "Mo(110)", "about": "Part of a network of reactions for the thermal atomic layer deposition of Mo on itself. The slab was cut from the crystal at rev-vdW-DF2's lattice (a = 3.149 Å), and is 6.7 Å thick, with its lowest 50% of atoms held. In rev-vdW-DF2's tests of this slab with Cl, CO and an adatom, a finer k-mesh than the energies' moved an energy of adsorption by up to 0.03 eV (1.5%), a wider cell (where the site was the same) by 0.02 eV (0.8%), and more held layers by 0.02 eV (0.9%), where the percentages are of those energies' mean size. ", "method": "Plane-wave PAW DFT in our DFT code. rev-vdW-DF2 made the structures and vibrations, from starts that learned potentials proposed, and r²SCAN+rVV10, optB88-vdW and RPBE are single points on those structures. optB88-vdW is close kin to rev-vdW-DF2, so their agreement shows little, and RPBE has no dispersion, so it binds large fragments too weakly. A star marks what is adsorbed. Each fragment is alone in its cell on a clean face, where a film that grows is crowded and rough. Energies are electronic, with no zero-point energy unless they say so. The slab is Mo64, with its lowest 32 atoms held, in a cell of 1.12 nm² by 25 Å, with a dipole correction. Its k-mesh is 2×2 shifted for structures and 3×3 for energies, which are extrapolated from a Gaussian smearing of 0.2 eV. Each energy had a search for lower electronic states. rev-vdW-DF2's also tested for a magnet, and the other methods have spin only where it found one. Wavenumbers are with the slab held still, so by the reduced mass the stretch of a bond to one of its atoms is too low, by up to about half where that atom is much the lighter. Reactants and products are each at their lowest found, and apart, from runs that aren't among those timed here. Atoms count as bonded within 1.22 times the sum of their covalent radii plus 0.1 Å, and hollows of different stacking aren't told apart.", "search": "The learned potential PET-MAD began 18 scans and 40 guesses with the bonds half made, and refined the lowest, which it also tried at 24 other places. Another learned potential climbed from 32 copies of the lowest tops. DFT tried 2 of the lowest paths, and a lower one may exist. Moves between sites and conformers are taken to be faster than the step. One calculator jumped between all these structures, which is the likely cause of any warning on its trajectory's energy.", "known_errors": ["Against 15 barriers of small molecules on Ru, Rh, Ir and NiAl, derived from measurements (three are those of functionals that match molecular beams, one of them RPBE), the mean absolute error was 0.41 eV (46% of the mean size) in rev-vdW-DF2, 0.50 (55%) in r²SCAN+rVV10, 0.35 (39%) in optB88-vdW and 0.16 (18%) in RPBE. On average rev-vdW-DF2 put the 7 from the gas 0.56 eV (77%) too low, the 5 splittings on the surface 0.29 eV (31%) too low and the 3 recombinations 0.28 eV (22%) too high. In rev-vdW-DF2, 29 differences between them of over 0.2 eV (0.87 on average) were 58% off, and 86% had the right sign. So rev-vdW-DF2 missed our pass mark (0.2 eV and 25%, with differences under 50% off and 85% right in sign). RPBE met it. Trends between faces are barely tested. No measured case had a halogen, a precursor or a large ligand, or was on Mo or a silicide.", "A random 162 steps were searched again on PET-MAD alone, about three times as hard and from another seed. In rev-vdW-DF2 its top was over 0.1 eV lower (about 14% of a typical barrier) in 24, and that much higher in 11. Only 10 of the lower ones were converged saddles that lead to the products, and those were at most 0.5 eV lower.", "As a test of the program alone, VASP made r²SCAN+rVV10 single points on the same structures for 1099 steps of smaller fragments without spin. Its barriers differed from our DFT code's by a mean 0.004 eV (0.6% of their mean size), and by at most 0.03."], "outcome": "The top is a saddle that was converged on DFT's forces, with a negative curvature along its mode. DFT relaxations from its two sides gave the structures before and after it. Those could stop at 0.05 eV/Å, so either may be a shelf and no true minimum.", "top_above_the_reactants_eV": {"rev-vdW-DF2": 0.6, "r²SCAN+rVV10": 0.65, "optB88-vdW": 0.65, "RPBE": 0.63, "range": "0.05 eV, 8% of their mean size (0.05 eV without RPBE)"}, "reaction_energy_eV": {"rev-vdW-DF2": -0.39, "r²SCAN+rVV10": -0.43, "optB88-vdW": -0.35, "RPBE": -0.35, "range": "0.08 eV, 21% of their mean size (0.08 eV without RPBE)", "signs": "agree"}, "rates": {"about": "By transition-state theory, at kT/h over the highest in free energy of the top and the two sides, with no tunnelling, diffusion or count of equivalent paths. Where two fragments meet, a constant is per site, and is to be multiplied by both coverages. The adsorbate's atoms vibrate harmonically on a rigid slab, with imaginary modes and those under 50 cm⁻¹ raised to that, which understates the entropy of what is loosely bound.", "°C": [200, 300, 400], "forward": {"rev-vdW-DF2_zero_point_change_to_the_top_eV": -0.15, "rev-vdW-DF2_prefactor_over_the_top_at_300_°C_per_s": "7.9e+12", "log10_rate_constant_per_s": {"rev-vdW-DF2": [8.1, 9.0, 9.6], "r²SCAN+rVV10": [7.5, 8.5, 9.2], "optB88-vdW": [7.5, 8.5, 9.2], "RPBE": [7.7, 8.7, 9.4], "range": [0.6, 0.5, 0.4], "range_without_RPBE": [0.6, 0.5, 0.4]}}, "backward": {"rev-vdW-DF2_zero_point_change_to_the_top_eV": -0.03, "rev-vdW-DF2_prefactor_over_the_top_at_300_°C_per_s": "1.3e+13", "log10_rate_constant_per_s": {"rev-vdW-DF2": [2.9, 4.7, 6.0], "r²SCAN+rVV10": [1.9, 3.9, 5.3], "optB88-vdW": [2.7, 4.6, 5.9], "RPBE": [2.9, 4.7, 6.0], "range": [1.0, 0.8, 0.7], "range_without_RPBE": [1.0, 0.8, 0.7]}}}, "in_rev-vdW-DF2": {"apart": {"cyclo[CH(O)CH2CHCHCHCH]*": "O to 3 Mo; C to 2 Mo (×2); C to 1 Mo; C to 3 Mo; H to 1 Mo", "H*": "H to 3 Mo", "cyclo[CCH2CH(O)CHCHCH]*": "O to 3 Mo; C to 1 Mo (×2); C to 2 Mo; C to 3 Mo"}, "along_the_path": {"before": {"eV_against_the_top_on_the_structures_mesh": -0.6, "parting_C10–H11_Å": 1.13, "bonded": "O to 3 Mo; C to 2 Mo (×2); C to 1 Mo; C to 3 Mo; H to 1 Mo"}, "top": {"eV_against_the_top_on_the_structures_mesh": 0.0, "parting_C10–H11_Å": 1.6, "bonded": "O to 3 Mo; C to 1 Mo (×2); C to 2 Mo; C to 3 Mo; H to 1 Mo"}, "after": {"eV_against_the_top_on_the_structures_mesh": -0.95, "parting_C10–H11_Å": 3.05, "bonded": "O to 3 Mo; C to 1 Mo (×2); C to 2 Mo; C to 3 Mo; H to 3 Mo"}}, "at_the_top": {"bonds_to_the_slab_Å": {"O1–Mo(s)": [2.15, 2.2, 2.2], "C4–Mo(s)": [2.36], "C6–Mo(s)": [2.24], "C8–Mo(s)": [2.19, 2.54], "C10–Mo(s)": [2.18, 2.37, 2.48], "H11–Mo(s)": [1.8]}, "own_bonds_Å": {"O1–C2": 1.49, "C2–C4": 1.52, "C4–C6": 1.45, "C6–C8": 1.45, "C8–C10": 1.49, "C2–C12": 1.52, "C10–C12": 1.54}, "bader_charge_e": -1.81, "bader_charges_e": {"O1": -1.11, "C2": 0.41, "C4": -0.24, "C6": -0.16, "C8": -0.28, "C10": -0.47, "C12": 0.03}, "work_function_eV": {"clean": 4.84, "with_it": 4.0}, "d_band_centre_of_the_bonded_atoms_when_clean_eV": -0.21, "largest_move_of_a_slab_atom_Å": 0.24, "wavenumbers_cm-1": "1043i 141 170 193 247 295 325 359 421 429 451 498 525 579 647 742 768 789 801 830 869 917 951 972 1008 1044 1094 1136 1192 1224 1238 1277 1319 1339 1411 1637 2739 2905 2944 2950 3001 3051", "structure_Å": "O1 0.00 0.00 1.41; C2 0.68 -0.55 2.61; H3 0.42 0.12 3.45; C4 2.17 -0.55 2.30; H5 2.69 0.37 2.60; C6 2.95 -1.77 2.41; H7 3.96 -1.77 2.82; C8 2.30 -2.98 1.96; H9 2.74 -3.97 2.23; C10 0.84 -2.82 1.70; H11 -0.14 -4.09 1.74; C12 0.16 -1.97 2.79; H13 0.42 -2.35 3.79; H14 -0.94 -1.98 2.70; Mo(s) -1.37 0.98 0.07; Mo(s) -0.32 -1.66 0.00; Mo(s) 1.49 0.91 0.07; Mo(s) 2.46 -1.65 0.23; Mo(s) 3.34 -4.26 0.04; Mo(s) 0.50 -4.21 0.06"}}, "run_times": ["a search for a fragment's poses with the learned potential PET-MAD (78 atoms): 400 s on 16 vCPUs (AMD EPYC).", "a search for a step's saddles with the learned potential PET-MAD (78 atoms): 365 s on 16 vCPUs (AMD EPYC).", "rev-vdW-DF2 search for a saddle and its ends in our DFT code, with the learned potential PET-MAD choosing the steps (78 atoms): 950 s on 16 vCPUs (AMD EPYC).", "rev-vdW-DF2 relaxation of a slab in our DFT code (64 atoms): 29 s on 16 vCPUs (AMD EPYC).", "rev-vdW-DF2 single point on a slab in our DFT code, with a search for lower electronic states, 3 runs (64 to 78 atoms): 20 to 496 s each on 16 vCPUs (AMD EPYC).", "r²SCAN+rVV10 single point on a slab in our DFT code, with a search for lower electronic states, 2 runs (64 to 78 atoms): 166 to 233 s each on 16 vCPUs (AMD EPYC).", "optB88-vdW single point on a slab in our DFT code, with a search for lower electronic states, 2 runs (64 to 78 atoms): 41 to 85 s each on 16 vCPUs (AMD EPYC).", "RPBE single point on a slab in our DFT code, with a search for lower electronic states, 2 runs (64 to 78 atoms): 45 to 67 s each on 16 vCPUs (AMD EPYC).", "searches for saddles and their ends with a learned potential, and not DFT (78 atoms): 14 s on one shared H100.", "rev-vdW-DF2 force constants of an adsorbate by finite differences in our DFT code, 3 runs (78 atoms): 500 to 808 s each on 16 vCPUs (AMD EPYC)."]}